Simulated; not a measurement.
{"formula": "NaNpW2O8", "space_group": "I-4", "property": "magnetic ground state among collinear orders", "method": {"name": "r²SCAN+U (U = 1 eV on Np and 3 eV on W)", "program": "dft", "known_error": "Our tests don't give its error for the magnetic order of a compound of Np or Pu, and it can choose the wrong order, or give one to a crystal that really has none."}, "notes": ["The moments are spins alone, and a site's is that within a sphere whose radius is about 0.4 of its atom's shortest bond.", "The values with spin–orbit coupling rest on a further run, with no atom moved and the spins started along c. All the others leave it out. A small change in an actinide's spin doesn't show that the coupling matters little.", "The moments on neptunium are the spins alone, without the orbital moment, which opposes the spin and is usually as large or larger. The real moments on neptunium, and their order, may be quite different, or they may vanish.", "With spin–orbit coupling a gap in r²SCAN+U is usually too narrow, so it needn't be nearer the real one than the gap without."], "caution": "Some of these results are doubtful; see the notes after them.", "structure": {"cell": {"a": 5.324, "c": 11.463}, "sites": [["Na", "2a", 0, 0, 0], ["Np", "2c", 0, 0.5, 0.25], ["W", "2b", 0, 0, 0.5], ["W", "2d", 0, 0.5, 0.75], ["O", "8g", 0.1472, 0.236, 0.4122], ["O", "8g", 0.1558, 0.7376, 0.8337]], "relaxed_in": "r²SCAN+U (U = 1 eV on Np and 3 eV on W)", "starting_structure": "a calculated one from the Open Quantum Materials Database"}, "values": {"magnetic_order": "ferromagnetic", "kind_of_order_is_decided_in_this_method": false, "net_moment_μB_per_formula_unit": 4.0, "magnetisation_T": 0.29, "site_moments_μB": {"Np": 3.49}, "with_spin_orbit": {"sizes_of_spin_moments_μB": {"Np": 3.36}, "net_spin_moment_μB_per_formula_unit": 3.87}, "without_it_on_the_same_k_points": {"sizes_of_spin_moments_μB": {"Np": 3.49}, "net_spin_moment_μB_per_formula_unit": 4.0}, "list_of_orders": [{"order": "parallel spins", "energy_meV_per_magnetic_atom": 0}, {"order": "spins opposed in all of the Np–Np pairs at 5.30 Å, all at 5.35 Å and half at 6.86 Å", "energy_meV_per_magnetic_atom": 0.1}, {"order": "spins opposed in none of the Np–Np pairs at 5.30 Å, all at 5.35 Å and half at 6.86 Å", "energy_meV_per_magnetic_atom": 0.3}, {"order": "spins opposed in none of the Np–Np pairs at 5.30 Å, none at 5.35 Å and all at 6.86 Å", "energy_meV_per_magnetic_atom": 0.3}]}, "ground_state": {"method": "r²SCAN+U", "program": "dft", "energy_above_hull_meV_per_atom": 0}, "notes_on_the_results": {"notes": ["By their coarse meshes of k-points, the list's energies can be several meV off.", "The lowest orders that were compared lie within 1 meV per magnetic atom of each other, so in this method the crystal would order only below about 10 K, if at all, unless other pairs of spins couple more strongly.", "The magnetic order is undecided, since the lowest states are too close to rank with confidence. One of them has opposed spins and no net moment, and the values are for another.", "This is the lowest state found from six collinear starts. The list's distances and energies, per Np, are from rougher runs with fewer k-points, on the structure relaxed from parallel spins. With the full k-points, and relaxed only where that promised a gain, the best other state lies within 0.1 meV per Np of it. The gap depends on the order: in r²SCAN+U and on the same k-points, another state, with opposed spins and no net moment, has a gap that is 0.15 eV wider. The list leaves out further states, from +0.6 up.", "An order of the f orbitals strains the crystal by up to 0.4% and shifts atoms by up to 0.02 Å, which is averaged out in the structure that is given. Before that averaging, Np has 8 O at 2.44 to 2.50 Å.", "The electrons with a U may settle in several states, and this is the lowest that a search found in this cell. The orbitals with a U have less symmetry than the starting structure, and the atoms were free to follow. A run that starts from free atoms' orbitals, with high parallel spins, ends instead in another insulating state. That lies 10 meV per atom above the lowest state that a search of the orbitals finds, with both on a starting guess that a learned potential had relaxed and DFT hadn't."]}}